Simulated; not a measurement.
{"formula": "WPt9Cu2", "space_group": "P4/mmm", "property": "orbital make-up of the electronic states", "method": {"name": "r²SCAN, with Löwdin's projections of the states", "program": "our DFT code", "known_error": "In our tests on 61 crystals, our DFT code and VASP agreed within 0.05 eV on a centre and 1 point on a share nine times in ten, but another choice of orbitals often changes a share by 10 to 60% of itself, and typically moves a centre by 0.1 eV, or by 0.3 for an early metal's d and 0.7 for a metal's p."}, "notes": ["Our DFT code projects the states on free atoms' orbitals, made orthogonal by Löwdin's method, and our own script averages over energy, so counts and shares are approximate.", "A shell's centre is the mean energy of the middle 80% of its filled states, over all its element's atoms, and its marks are the means around their 10% and 90% points. Its count includes its share of the bonds, so a formally empty shell has one too.", "Energies are from the Fermi level, and states are counted down to −12 eV, or −17 for W 5d. A shell may have gaps between its marks, so its centre is a mean and needn't be a level. Weight in a distant band can pull a mark far out, and the centre too.", "Densities of states are of both spins, and are converged to about 5%, except beside narrow peaks and in dips. Those at the Fermi level are averaged over about 0.1 eV, so beside a steep edge they take in its tail.", "The rest of the states lies in shells that aren't named, such as most elements' outer s, or in no orbital, as between the atoms. Most metals' empty p shells aren't projected on, so their neighbours' counts and shares take in part of that weight.", "These states are calculated without spin–orbit coupling, which would split Pt 5d and W 5d."], "structure": {"cell": {"a": 3.897, "c": 11.619}, "sites": [["W", "1a", 0, 0, 0], ["Pt", "1c", 0.5, 0.5, 0], ["Pt", "2e", 0, 0.5, 0.5], ["Pt", "2h", 0.5, 0.5, 0.3341], ["Pt", "4i", 0, 0.5, 0.1661], ["Cu", "2g", 0, 0, 0.338]], "relaxed_in": "r²SCAN", "starting_structure": "a calculated one from the Alexandria database"}, "values": {"filled_shells": {"W 5d": {"electrons_per_atom": 4.8, "centre_eV": -4.01, "lower_mark_eV": -7.0, "upper_mark_eV": -0.6}, "Pt 5d": {"electrons_per_atom": 8.9, "centre_eV": -3.66, "lower_mark_eV": -6.3, "upper_mark_eV": -0.9}, "Cu 3d": {"electrons_per_atom": 9.8, "centre_eV": -2.1, "lower_mark_eV": -3.9, "upper_mark_eV": -0.8}}, "states_at_the_fermi_level_per_eV_per_atom": 0.94, "mean_states_per_eV_per_atom_in_ranges_from_the_fermi_level": {"−1.5 to 0 eV": 1.17, "−0.3 to 0 eV": 1.1, "0 to 0.3 eV": 0.69, "0 to 1.5 eV": 0.58}, "shares_at_the_fermi_level_percent": {"Pt 5d": 72, "W 5d": 9, "Cu 3d": 7, "the rest": 12}, "states_at_the_fermi_level_per_eV_per_atom_of_its_element": {"W 5d": 1.06, "Pt 5d": 0.9, "Cu 3d": 0.4}}, "ground_state": {"method": "r²SCAN", "program": "our DFT code", "energy_above_hull_meV_per_atom": 40, "magnetic_order": "none"}, "notes_on_the_results": {"notes": ["Within 1.5 eV of the Fermi level the density of states, per eV and atom and averaged over about 0.1 eV, is highest (1.57) at −0.75 eV. Within 1.5 eV of the Fermi level it is lowest (0.37) at +0.90 eV."]}, "run_times": {"this_property": ["Our DFT code, r²SCAN single point with density of states (12 atoms, 243 k-points, 1,734-point k-mesh for the density of states): 23 s on 16 vCPUs (AMD EPYC)."]}}